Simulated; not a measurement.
{"formula": "Cu2ZnSiSe4", "space_group": "Pmn2_1", "property": "self-trapping of a carrier as a small polaron", "of": {"carrier": "hole"}, "method": {"name": "r²SCAN supercell at one k-point, searched from several distortions in PBEsol, with the carrier's self-interaction avoided by taking its energy from an orbital of the distorted, neutral cell and its forces from a run with a twentieth of it", "program": "VASP 6.6.1, with our DFT code for the permittivities", "known_error": "In 34 cases in oxides and halides, of which only three were free holes, it agreed with measurement on whether a carrier traps itself."}, "notes": ["A starting distortion around a single atom was calculated for Cu and Se, and for no other element.", "Only a few of the crystal's bonds and sites were distorted, so a trap elsewhere isn't ruled out.", "The remaining notes are on the crystal's structure and ground state.", "r²SCAN puts Cu's and Ag's filled d levels too high, so such a compound's gap is typically 0.6 to 1.1 eV too narrow, and can close."], "caution": "Some of these results are doubtful; see the notes after them.", "values": {"trapping_energy_eV": 0.0}, "structure": {"cell": {"a": 7.738, "b": 6.772, "c": 6.452}, "sites": [["Cu", "4b", 0.2478, 0.1732, 0], ["Zn", "2a", 0, 0.3484, 0.4898], ["Si", "2a", 0, 0.6687, 0.9899], ["Se", "2a", 0, 0.3493, 0.8726], ["Se", "2a", 0, 0.6813, 0.3471], ["Se", "4b", 0.2399, 0.8369, 0.8703]], "relaxed_in": "r²SCAN", "starting_structure": "a calculated one from the Materials Project"}, "ground_state": {"method": "r²SCAN", "program": "our DFT code", "energy_above_hull_meV_per_atom": 4, "magnetic_order": "none"}, "notes_on_the_results": {"notes": ["The supercell has 64 atoms, and its images lie 12.1 Å apart. In that cell, at one mean-value k-point, away from Γ, VASP relaxed seven starting distortions with PBEsol, in which none bound the hole, and then the likeliest of them with r²SCAN. In r²SCAN, at that k-point, the undistorted cell's highest filled orbital is 62% on Cu and 38% on Se, counting only what lies within spheres about the atoms.", "No self-trapped hole was found. From the likeliest starting structure it spread too far to count as localised in both functionals, even when the forces that it exerts on the atoms were artificially increased. So the trapping energy is given as 0. A large polaron, wider than the cell, isn't ruled out.", "Another form of this crystal is 4 meV per atom lower, so this one may be unstable to a distortion that this supercell can't hold."]}, "run_times": {"this_property": ["Our DFT code, r²SCAN single point (16 atoms, 36 k-points): 20 s on 4 vCPUs (AMD EPYC).", "Our DFT code, r²SCAN DFPT Γ-point phonons, permittivity and Born charges with their ground state (16 atoms, 72 k-points, further k-points of its own for the field's response): 24 min on 4 vCPUs (Intel Xeon Platinum 8259CL)."]}}